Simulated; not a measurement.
{"formula": "ZnCrSF5", "space_group": "P1", "property": "surface energy and band edges", "of": {"face": "(0 1 0)", "terminations": ["Zn, with S at 0.43 Å beneath it as cut", "F, with F at 0.24 Å and 2 F at 1.23 Å beneath it as cut"]}, "method": {"name": "r²SCAN+U (U = 1 eV on Cr) on a slab", "program": "dft"}, "notes": ["The cut breaks 4.6 Zn–F (1.96 Å) bonds per nm², for the two new faces together.", "The slab's two sides differ, so its energy and stress are their means, and any pair of numbers is in the order of the terminations.", "With a U, the d or f electrons at a face may have several states, and no other was sought.", "The slab is bare and stoichiometric. A learned potential (PET-OMat) chose its cut.", "The remaining notes are on the crystal's structure and ground state.", "In our tests on five chlorides and bromides, the gap in r²SCAN with a U was up to 1.5 eV too narrow. We have tested no fluoride, whose gap may be several eV too narrow.", "r²SCAN+U can choose the wrong magnetic order, or give one to a crystal that really has none."], "caution": "Some of these results are doubtful; see the notes after them.", "structure": {"cell": {"a": 6.148, "b": 6.894, "c": 7.156, "alpha": 62.41, "beta": 79.26, "gamma": 95.75}, "sites": [["Zn", "1a", 0, 0, 0], ["Zn", "1a", 0.4246, 0.3697, 0.3742], ["Cr", "1a", 0.9195, 0.4895, -0.0137], ["Cr", "1a", 0.9191, 0.4747, 0.4943], ["S", "1a", 0.2342, 0.0715, 0.3584], ["S", "1a", 0.3343, 0.177, 0.0483], ["F", "1a", 0.2426, 0.5816, 0.3863], ["F", "1a", 0.2197, 0.4447, 0.8927], ["F", "1a", 0.6333, 0.5423, 0.0818], ["F", "1a", 0.5989, 0.3447, 0.5787], ["F", "1a", 0.8579, 0.7472, 0.2931], ["F", "1a", 0.8826, 0.5793, 0.7012], ["F", "1a", 0.8085, 0.1845, 0.0739], ["F", "1a", 1.063, 0.7872, -0.1019], ["F", "1a", 0.9484, 0.3821, 0.2781], ["F", "1a", 0.9916, 0.2019, 0.692]], "relaxed_in": "r²SCAN+U (U = 1 eV on Cr)", "starting_structure": "a calculated one from the Alexandria database", "slab": {"atoms": 48, "thickness_A": 17.9, "surface_cell": {"a": 6.15, "b": 7.16, "gamma": 100.7}}}, "values": {"mean_surface_energy_J_per_m2": null, "ionisation_energy_eV": null, "electron_affinity_eV": null}, "ground_state": {"method": "r²SCAN+U", "program": "dft", "energy_above_hull_meV_per_atom": 175, "magnetic_order": "ferrimagnetic"}, "notes_on_the_results": {"notes": ["As cut, the slab has an electric field inside, from a polar cut or from charge that passes between its sides, and it wasn't relaxed. Another termination of this face needn't have one. Such a field tilts a slab's levels, and makes its energy depend on its thickness. So its figures are unreliable, and none is given as a value.", "The remaining notes are on the crystal's structure and ground state.", "The crystal's relaxation moved far from the starting structure.", "Its opposed Cr moments are equal, as in an antiferromagnet, and it counts as ferrimagnetic only because no symmetry relates their sites."], "on_the_method": {"known_error": "None applies, since it gives no value."}}, "run_times": {"this_property": ["The learned potential PET-OMat, first guess at the structure, which DFT may not use (16 atoms): 15 s on 4 vCPUs (AMD EPYC).", "The learned potential PET-OMat, screening and relaxations of candidate slabs, 6 runs (at most 96 atoms): from 1.9 min (1 face) to 8.4 min (13 faces) on 16 vCPUs, summing to 21 min.", "r²SCAN+U single point, 41 runs (spin-polarised): from 13 s (16 atoms, 45 k-points) to 30 min (96 atoms, 36 k-points, cell with vacuum) on 16 vCPUs (AMD EPYC), summing to 3.5 h.", "r²SCAN+U single point (160 atoms, 35 k-points, spin-polarised, cell with vacuum): 27 min on 32 vCPUs (AMD EPYC).", "r²SCAN+U relaxation in a fixed cell, 3 runs (spin-polarised, cell with vacuum): from 1.7 min (48 atoms, 6 k-points, 7 steps) to 10 min (80 atoms, 30 k-points, 6 steps) on 16 vCPUs (AMD EPYC), summing to 15 min.", "r²SCAN+U single point with band energies, 2 runs (spin-polarised): 11 s (16 atoms, 36 k-points, bands at 1 k-point) and 16 min (80 atoms, 56 k-points, bands at 20 k-points, cell with vacuum) on 16 vCPUs (AMD EPYC).", "HSE06 single point with band energies (16 atoms, 36 k-points, bands at 4 k-points, spin-polarised): 56 s on 16 vCPUs (AMD EPYC).", "HSE06 single point (48 atoms, 9 k-points, spin-polarised, cell with vacuum): 7.1 min on 16 vCPUs (AMD EPYC).", "Together these used 86 vCPU-hours.", "These runs were for 12 cuts of its faces together."]}}